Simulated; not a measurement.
{"material": "RuAl(110) on LaOBr(001) (matlockite structure)", "family": "metal films on oxides and halides", "design": {"metal": "RuAl(110)", "substrate": "LaOBr(001)"}, "interface": "RuAl(110) on LaOBr(001) (matlockite structure)", "metal_structure": "caesium chloride", "model": "A clean film on a clean face, at 0 K. It is strained to a common cell with at least six of its atoms to a layer, and never to a smaller one or a multiple of that, even where the two lattices match, so it usually meets the face at many different sites. The work of adhesion is the work to part them, or twice the metal's surface energy if that is less. The contact angle follows from it by the Young–Dupré equation.", "method": "r²SCAN+rVV10 with PAW at 450 eV, in the DFT code. The learned potential PET-MAD searched for the face's reconstruction and the film's placing, and DFT relaxed the lowest that it found, with the ceramic's lower half held and the film's outer layers rigid. There is no dipole correction. Each material's crystal and surface energy, and an insulator's band edges, were calculated once beforehand, and aren't among this design's timed runs.", "check_against_measurements": {"summary": "The work of adhesion was compared with published wetting, mostly read at second hand (Harding 1970, Ogino 1973, Li 1992, Gladkikh 2015, and others). Nearly all is of liquid drops, whose works were divided by 0.78, the median ratio of the liquids' measured tensions to the calculated surface energies. On 46 pairs, changes were 0.73 J/m² off, against 0.84 for predicting none, but changes of substrate alone were no better than predicting none, and Fe, Co and Ni on silica came out about 1 J/m² too low. So the least change is supported only for a change of metal. A single contact angle, fitted to all pairs, does better, at 0.60. Pairs that reacted in the laboratory were left out, though some are allowed here, such as Ti on MgO. The angle was not scored, and the height and the barrier are unchecked. Three pairs that were found later, on Y₂O₃ and BaTiO₃, were missed by 0.4 to 0.6 J/m², and leave those figures nearly as they are. Only 16 of the listed crystals were compared, so the rest are unchecked, as are films of Sb, Bi and compounds.", "properties": {"work of adhesion": {"bar": "missed, with an error in a change of 0.73 J/m² where at most 0.45 was allowed, and 73% of signs right where 80% were needed", "least_change_taken_as_resolved": "0.8 J/m²"}}, "failed": {"a work of adhesion's change between two substrates": "an error in a change of 0.68 J/m², against a bar of 0.45 and 0.60 for predicting no change"}}, "warnings": ["The film is perfectly ordered, and none of its elements is let gather at a face. Its contact angle is only formal."], "work_of_adhesion_J_per_m2": 0.49, "work_to_part_J_per_m2": 0.49, "work_to_part_before_sides_relax_J_per_m2": 0.57, "work_to_part_by_PET_MAD_J_per_m2": 0.27, "given_back_as_sides_relax_J_per_m2": {"film": 0.04, "ceramic": 0.03}, "contact_angle_degrees": 145, "metal_surface_energy_J_per_m2": 2.7, "ceramic_surface_energy_mean_of_both_faces_J_per_m2": 0.23, "first_layer_above_highest_ceramic_atom_angstrom": 2.73, "first_layer_to_nearest_ceramic_atom": {"Al–Br": {"least_angstrom": 3.25, "mean_angstrom": 3.28, "film_atoms": 4, "film_atoms_near_the_least": 4, "near_means_within_angstrom": 0.35}, "Al–La": {"least_angstrom": 4.58, "mean_angstrom": 4.6, "film_atoms": 4, "film_atoms_near_the_least": 4, "near_means_within_angstrom": 0.35}, "Al–O": {"least_angstrom": 5.52, "mean_angstrom": 5.53, "film_atoms": 4, "film_atoms_near_the_least": 4, "near_means_within_angstrom": 0.35}, "Ru–Br": {"least_angstrom": 2.65, "mean_angstrom": 3.16, "film_atoms": 4, "film_atoms_near_the_least": 3, "near_means_within_angstrom": 0.35}, "Ru–La": {"least_angstrom": 4.29, "mean_angstrom": 4.54, "film_atoms": 4, "film_atoms_near_the_least": 3, "near_means_within_angstrom": 0.35}, "Ru–O": {"least_angstrom": 5.59, "mean_angstrom": 5.67, "film_atoms": 4, "film_atoms_near_the_least": 4, "near_means_within_angstrom": 0.35}}, "in_the_top_angstrom_of_a_cell_of_the_bare_face": "1 Br", "area_angstrom2": 51.5, "film_principal_strains": [0.0438, -0.0159], "angle_as_laid_between_film_shortest_in_plane_bond_and_face_shortest_repeat_degrees": 11.3, "k_mesh": [5, 3, 1], "electron_barrier_with_HSE06_edges_eV": 1.45, "ceramic_HSE06_gap_on_its_mesh_eV": 5.18, "barrier_range_over_the_middle_atoms_eV": 0.15, "barrier_definition": "The bulk's HSE06 conduction edge, lined up on the electrostatic potential at the slab's middle atoms, less the slab's r²SCAN+rVV10 Fermi level. The range is the span of those atoms' line-ups. That span is between single sites of a thin, relaxed slab, and isn't the mean's error. In 173 test designs the innermost atoms alone moved the mean by at most about 0.25 eV.", "bulk_HSE06_and_r2SCAN_edges_seconds_on_16_CPUs": 27, "crystals": ["LaOBr is indexed in P4/nmm, with a = 4.143 Å, c = 7.410 Å, as DFT relaxed it. It started from the Crystallography Open Database's entry 1530049, which PET-MAD relaxed first.", "RuAl is indexed in Pm-3m, with a = 2.977 Å, as DFT relaxed it. It started from the Crystallography Open Database's entry 1527371, which PET-MAD relaxed first."], "structure_relaxed_by_PET_MAD": {"cell_angstrom": [[4.143, 4.143, 0.0], [-8.287, 4.143, 0.0], [0.0, 0.0, 32.974]], "elements": ["Br", "Br", "Br", "La", "La", "La", "O", "O", "O", "O", "O", "O", "La", "La", "La", "Br", "Br", "Br", "Br", "Br", "Br", "La", "La", "La", "O", "O", "O", "O", "O", "O", "La", "La", "La", "Br", "Br", "Br", "Al", "Al", "Al", "Al", "Ru", "Ru", "Ru", "Ru", "Al", "Al", "Al", "Al", "Ru", "Ru", "Ru", "Ru", "Al", "Al", "Al", "Al", "Ru", "Ru", "Ru", "Ru", "Al", "Al", "Al", "Al", "Ru", "Ru", "Ru", "Ru"], "positions_angstrom": [[-2.073, 4.141, 5.5], [-6.217, 4.141, 5.5], [2.07, 4.141, 5.5], [-4.145, 6.213, 7.087], [-0.002, 2.07, 7.087], [-0.002, 6.213, 7.087], [-4.146, 4.142, 8.278], [4.141, 4.142, 8.278], [-0.002, 4.142, 8.278], [-2.074, 6.214, 8.278], [2.07, 2.07, 8.278], [-2.074, 2.07, 8.278], [-2.074, 4.142, 9.472], [-6.217, 4.142, 9.472], [2.07, 4.142, 9.472], [-4.143, 6.215, 10.97], [0.0, 2.072, 10.97], [-4.143, 2.072, 10.97], [-2.044, 4.166, 13.092], [-6.179, 4.157, 13.082], [2.09, 4.175, 13.082], [-4.107, 6.253, 14.533], [0.043, 2.101, 14.533], [0.04, 6.248, 14.551], [-4.091, 4.186, 15.79], [4.188, 4.18, 15.758], [0.039, 4.174, 15.792], [-2.031, 6.242, 15.789], [2.118, 2.106, 15.757], [-2.019, 2.113, 15.791], [-2.026, 4.182, 16.944], [-6.172, 4.184, 16.945], [2.121, 4.179, 16.946], [-4.233, 6.41, 18.566], [0.204, 1.971, 18.563], [0.054, 6.266, 18.515], [2.62, 5.766, 21.266], [-0.489, 8.873, 21.264], [4.74, 7.887, 21.265], [-2.509, 6.853, 21.267], [3.166, 3.195, 21.11], [0.056, 6.309, 21.122], [5.228, 5.274, 21.107], [2.128, 8.378, 21.251], [4.198, 4.237, 23.223], [1.075, 7.331, 23.272], [6.269, 6.309, 23.222], [-0.966, 5.29, 23.27], [1.618, 4.745, 23.313], [-1.51, 7.875, 23.313], [3.674, 6.833, 23.295], [0.578, 9.929, 23.293], [2.645, 5.791, 25.368], [-0.463, 8.899, 25.368], [4.716, 7.863, 25.368], [-2.535, 6.827, 25.368], [3.162, 3.201, 25.368], [0.055, 6.309, 25.368], [5.234, 5.273, 25.368], [2.127, 8.381, 25.368], [4.198, 4.237, 27.474], [1.091, 7.345, 27.474], [6.27, 6.309, 27.474], [-0.981, 5.273, 27.474], [1.609, 4.755, 27.474], [-1.499, 7.863, 27.474], [3.68, 6.827, 27.474], [0.573, 9.934, 27.474]]}, "structure_relaxed_by_DFT": {"cell_angstrom": [[4.143, 4.143, 0.0], [-8.287, 4.143, 0.0], [0.0, 0.0, 32.974]], "elements": ["Br", "Br", "Br", "La", "La", "La", "O", "O", "O", "O", "O", "O", "La", "La", "La", "Br", "Br", "Br", "Br", "Br", "Br", "La", "La", "La", "O", "O", "O", "O", "O", "O", "La", "La", "La", "Br", "Br", "Br", "Al", "Al", "Al", "Al", "Ru", "Ru", "Ru", "Ru", "Al", "Al", "Al", "Al", "Ru", "Ru", "Ru", "Ru", "Al", "Al", "Al", "Al", "Ru", "Ru", "Ru", "Ru", "Al", "Al", "Al", "Al", "Ru", "Ru", "Ru", "Ru"], "positions_angstrom": [[-2.073, 4.141, 5.5], [-6.217, 4.141, 5.5], [2.07, 4.141, 5.5], [-4.145, 6.213, 7.087], [-0.002, 2.07, 7.087], [-0.002, 6.213, 7.087], [-4.146, 4.142, 8.278], [4.141, 4.142, 8.278], [-0.002, 4.142, 8.278], [-2.074, 6.214, 8.278], [2.07, 2.07, 8.278], [-2.074, 2.07, 8.278], [-2.074, 4.142, 9.472], [-6.217, 4.142, 9.472], [2.07, 4.142, 9.472], [-4.143, 6.215, 10.97], [0.0, 2.072, 10.97], [-4.143, 2.072, 10.97], [-2.06, 4.155, 13.056], [-6.194, 4.146, 13.049], [2.074, 4.165, 13.049], [-4.122, 6.232, 14.538], [0.017, 2.094, 14.539], [0.019, 6.234, 14.564], [-4.117, 4.168, 15.764], [4.163, 4.165, 15.714], [0.013, 4.16, 15.767], [-2.055, 6.228, 15.765], [2.092, 2.092, 15.714], [-2.047, 2.098, 15.767], [-2.052, 4.164, 16.961], [-6.203, 4.174, 16.935], [2.102, 4.156, 16.936], [-4.22, 6.352, 18.462], [0.141, 1.993, 18.466], [0.023, 6.243, 18.419], [2.619, 5.763, 21.242], [-0.488, 8.868, 21.242], [4.733, 7.872, 21.244], [-2.525, 6.845, 21.244], [3.143, 3.199, 21.133], [0.045, 6.298, 21.064], [5.235, 5.254, 21.126], [2.123, 8.373, 21.254], [4.193, 4.231, 23.235], [1.062, 7.314, 23.26], [6.264, 6.3, 23.236], [-0.962, 5.291, 23.262], [1.616, 4.737, 23.288], [-1.515, 7.867, 23.289], [3.665, 6.83, 23.273], [0.577, 9.918, 23.272], [2.64, 5.785, 25.347], [-0.467, 8.893, 25.347], [4.712, 7.857, 25.347], [-2.539, 6.821, 25.347], [3.158, 3.195, 25.347], [0.051, 6.303, 25.347], [5.23, 5.267, 25.347], [2.122, 8.375, 25.347], [4.194, 4.231, 27.452], [1.086, 7.339, 27.452], [6.266, 6.303, 27.452], [-0.985, 5.267, 27.452], [1.604, 4.749, 27.452], [-1.503, 7.857, 27.452], [3.676, 6.821, 27.452], [0.569, 9.928, 27.452]]}, "run_times": ["search of a film's placings with PET-MAD (68 atoms): 46 s on 16 vCPUs (AMD EPYC).", "r²SCAN+rVV10 relaxation of a slab, 5 runs (32 to 68 atoms): 31 to 191 s each on 16 vCPUs (AMD EPYC, Intel Xeon).", "r²SCAN+rVV10 levels of a slab (68 atoms): 60 s on 16 vCPUs (AMD EPYC)."]}